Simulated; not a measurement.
{"material": "amorphous Zn₀.₈La₀.₂O₁.₁ on monolayer MoSe₂", "family": "amorphous insulators on monolayer channels", "design": {"channel": "MoSe2", "host": "Zn", "guest": "La", "share": 0.2, "nitrogen": 0}, "what": "one cell of amorphous Zn₀.₈La₀.₂O₁.₁", "formula": "La12Zn48O66", "method": "Quenched from the melt with the learned potential PET-MAD, which also gave the vibrations, and relaxed with its cell in r²SCAN (our DFT code). The gap with vibrations is from one snapshot, so its difference from the gap at rest is noisy. A gap is at Γ. It passes over one filled level for every 20 anions, and up to as many empty ones that are spread over fewer than ten atoms. The optical permittivity is from r²SCAN in VASP.", "check_against_measurements": {"summary": "This method failed its check, against 20 barriers for holes by photoemission on MoS₂ and WS₂ of one or more layers. A change of insulator was 1.31 eV off (root mean square), where 0.5 was allowed and predicting no change gives 1.28. The values were 1.0 eV off, and the worst, one each of TiO₂ and ZnO, 2.5 eV. Three changes of channel on silica were 0.95 eV off, against 0.57. Six conduction edges by internal photoemission were from 0.4 eV too low to 1.4 eV too high. These figures are from before hydrogen was tethered to the anions in the melt. The channel's gap, which the barrier for electrons subtracts, is unchecked, as are the density, the permittivity and the bonds.", "properties": {}}, "caveats": ["By our own rule, a cell is partly crystallised if its cations' strongest Bragg peak is over half a perfect crystal's. Glassy ones have 0.15 to 0.4 of it, and some lie between.", "The hybrid's gaps of these glasses can miss those of real films by about 2 eV either way. Silica's is 9.9 eV against a measured 8.9 (Afanas'ev and Stesmans, 2000)."], "quench_ps": 15.9, "partly_crystallised": false, "density_g_cm3": 5.697, "optical_permittivity_zz": 4.168, "gap_ev": {"r2scan": 1.955, "hse06": 3.082, "dielectric_dependent_pbe0": 3.713, "dielectric_dependent_pbe0_with_vibrations": 3.634}, "cations": {"La": {"anions_around": 6.583, "median_bond_angstrom": 2.479}, "Zn": {"anions_around": 3.958, "median_bond_angstrom": 1.974}}, "largest_force_left_ev_angstrom": 0.02, "structure_from_learned_potential": {"lattice_angstrom": [[11.971, 0.0, 0.0], [0.0, 11.971, 0.0], [0.0, 0.0, 11.971]], "sites_fractional": [["Zn", 0.9011, 0.5442, 0.258], ["O", 0.6589, 0.4578, 0.9869], ["Zn", 0.6295, 0.489, 0.2699], ["O", 0.3369, 0.4351, 0.5539], ["Zn", 0.5187, 0.9571, 0.2785], ["Zn", 0.9897, 0.1475, 0.6414], ["Zn", 0.7327, 0.7484, 0.5963], ["Zn", 0.5559, 0.5801, 0.0371], ["La", 0.054, 0.5705, 0.9649], ["O", 0.8082, 0.1805, 0.8755], ["O", 0.3174, 0.1784, 0.6421], ["O", 0.3204, 0.527, 0.2729], ["Zn", 0.4813, 0.8252, 0.581], ["La", 0.2341, 0.9563, 0.5429], ["O", 0.5336, 0.3199, 0.7419], ["La", 0.7932, 0.4518, 0.4885], ["O", 0.7751, 0.8802, 0.872], ["Zn", 0.6589, 0.9368, 0.4443], ["O", 0.0459, 0.276, 0.7228], ["La", 0.7788, 0.0158, 0.7257], ["O", 0.2467, 0.8223, 0.3681], ["O", 0.7883, 0.7845, 0.0966], ["O", 0.052, 0.7486, 0.7984], ["Zn", 0.6633, 0.7681, 0.8479], ["O", 0.42, 0.4629, 0.0402], ["O", 0.8806, 0.0324, 0.0749], ["La", 0.1405, 0.4408, 0.3017], ["O", 0.0807, 0.1781, 0.9813], ["O", 0.4245, 0.6732, 0.526], ["O", 0.0888, 0.2277, 0.2495], ["O", 0.0439, 0.6267, 0.2771], ["Zn", 0.4413, 0.7885, 0.0434], ["Zn", 0.8002, 0.6559, 0.0119], ["O", 0.3815, 0.095, 0.8513], ["O", 0.4034, 0.2802, 0.3779], ["O", 0.7979, 0.6481, 0.8522], ["La", 0.9225, 0.9032, 0.4666], ["Zn", 0.2456, 0.9544, 0.2765], ["O", 0.1557, 0.3096, 0.4616], ["O", 0.0477, 0.0624, 0.5205], ["O", 0.6384, 0.0353, 0.0262], ["O", 0.3055, 0.2061, 0.117], ["Zn", 0.3044, 0.2581, 0.5093], ["O", 0.1679, 0.5634, 0.4626], ["Zn", 0.2873, 0.6026, 0.5708], ["Zn", 0.037, 0.6808, 0.6361], ["O", 0.0673, 0.753, 0.0401], ["Zn", 0.9347, 0.28, 0.2704], ["Zn", 0.1269, 0.7082, 0.3992], ["O", 0.9489, 0.8624, 0.2777], ["Zn", 0.1022, 0.1647, 0.4015], ["O", 0.5661, 0.6119, 0.193], ["Zn", 0.3568, 0.4901, 0.8811], ["O", 0.3427, 0.7683, 0.7477], ["Zn", 0.4384, 0.4131, 0.6644], ["Zn", 0.8846, 0.3053, 0.7922], ["Zn", 0.5466, 0.3591, 0.0826], ["Zn", 0.0171, 0.3189, 0.0331], ["O", 0.8537, 0.1578, 0.3342], ["O", 0.6112, 0.1158, 0.743], ["O", 0.5516, 0.4756, 0.42], ["O", 0.9764, 0.0407, 0.7851], ["O", 0.1963, 0.9763, 0.739], ["Zn", 0.391, 0.4496, 0.3934], ["Zn", 0.3401, 0.9225, 0.8011], ["O", 0.5215, 0.829, 0.1779], ["O", 0.5398, 0.7087, 0.9378], ["Zn", 0.0612, 0.9071, 0.7766], ["Zn", 0.9893, 0.9661, 0.1652], ["O", 0.4098, 0.9562, 0.6351], ["O", 0.0798, 0.7975, 0.5329], ["O", 0.8388, 0.2076, 0.6333], ["Zn", 0.4371, 0.2538, 0.8557], ["Zn", 0.8891, 0.7787, 0.8076], ["O", 0.6732, 0.9948, 0.2867], ["Zn", 0.2065, 0.8331, 0.0549], ["Zn", 0.9373, 0.1056, 0.9397], ["Zn", 0.6197, 0.4371, 0.8284], ["O", 0.9379, 0.5454, 0.6212], ["O", 0.8736, 0.2968, 0.1184], ["O", 0.754, 0.7963, 0.4431], ["O", 0.2446, 0.0817, 0.3874], ["Zn", 0.1508, 0.1406, 0.1259], ["O", 0.1778, 0.5869, 0.6922], ["O", 0.89, 0.5533, 0.0947], ["La", 0.4372, 0.0559, 0.0379], ["Zn", 0.5559, 0.5875, 0.5391], ["O", 0.5351, 0.2338, 0.9846], ["Zn", 0.3102, 0.568, 0.1065], ["Zn", 0.8133, 0.4165, 0.0247], ["O", 0.9404, 0.4093, 0.9122], ["O", 0.2964, 0.3359, 0.8741], ["Zn", 0.5638, 0.3008, 0.3844], ["Zn", 0.2199, 0.6928, 0.8085], ["O", 0.7014, 0.5873, 0.5972], ["O", 0.7518, 0.3973, 0.7374], ["O", 0.7603, 0.5668, 0.3305], ["O", 0.1406, 0.4272, 0.0851], ["O", 0.5186, 0.8598, 0.4191], ["O", 0.6737, 0.282, 0.4962], ["O", 0.3361, 0.8941, 0.9698], ["O", 0.3893, 0.0251, 0.2261], ["Zn", 0.8132, 0.5469, 0.7273], ["La", 0.6972, 0.7603, 0.2602], ["La", 0.4032, 0.7158, 0.3083], ["O", 0.6177, 0.3278, 0.2271], ["Zn", 0.672, 0.258, 0.6651], ["O", 0.3119, 0.7259, 0.1314], ["Zn", 0.654, 0.1523, 0.9064], ["O", 0.8644, 0.8273, 0.6548], ["O", 0.5987, 0.7809, 0.6955], ["O", 0.2459, 0.5931, 0.936], ["O", 0.1503, 0.9752, 0.1453], ["O", 0.76, 0.0156, 0.5324], ["La", 0.7389, 0.1449, 0.1772], ["La", 0.1919, 0.1662, 0.806], ["O", 0.4799, 0.5287, 0.7799], ["Zn", 0.4751, 0.6896, 0.7789], ["La", 0.1046, 0.4276, 0.6078], ["Zn", 0.7582, 0.926, 0.0266], ["Zn", 0.791, 0.1652, 0.4783], ["Zn", 0.0017, 0.7467, 0.1816], ["Zn", 0.3381, 0.1727, 0.2781], ["Zn", 0.4563, 0.0995, 0.6919], ["Zn", 0.2748, 0.3425, 0.0393], ["O", 0.9438, 0.4161, 0.3591]]}, "structure_after_r2scan": {"lattice_angstrom": [[11.988, -0.13, -0.019], [-0.13, 12.095, 0.051], [-0.019, 0.051, 11.785]], "sites_fractional": [["Zn", 0.8985, 0.5476, 0.2594], ["O", 0.6566, 0.4571, 0.9862], ["Zn", 0.6262, 0.4869, 0.2707], ["O", 0.3305, 0.4338, 0.5533], ["Zn", 0.5206, 0.9552, 0.28], ["Zn", 0.9911, 0.1486, 0.6423], ["Zn", 0.7326, 0.7484, 0.5974], ["Zn", 0.5553, 0.5765, 0.0359], ["La", 0.0554, 0.5736, 0.9682], ["O", 0.811, 0.1778, 0.8756], ["O", 0.3146, 0.1685, 0.6352], ["O", 0.321, 0.5248, 0.2722], ["Zn", 0.4775, 0.8234, 0.5816], ["La", 0.2362, 0.9634, 0.5423], ["O", 0.5303, 0.3168, 0.7392], ["La", 0.7888, 0.4541, 0.4905], ["O", 0.777, 0.8752, 0.8795], ["Zn", 0.6627, 0.9358, 0.4465], ["O", 0.0523, 0.2749, 0.7233], ["La", 0.7794, 0.0148, 0.7307], ["O", 0.2491, 0.8273, 0.3679], ["O", 0.8058, 0.7834, 0.1087], ["O", 0.0511, 0.745, 0.7956], ["Zn", 0.6625, 0.7673, 0.8474], ["O", 0.4191, 0.4591, 0.0396], ["O", 0.884, 0.0341, 0.0792], ["La", 0.1373, 0.449, 0.2998], ["O", 0.0811, 0.1834, 0.9798], ["O", 0.4252, 0.6697, 0.526], ["O", 0.0859, 0.2316, 0.2445], ["O", 0.0386, 0.6344, 0.2691], ["Zn", 0.4397, 0.7845, 0.0414], ["Zn", 0.8007, 0.6592, 0.014], ["O", 0.3823, 0.0958, 0.8519], ["O", 0.403, 0.2803, 0.3804], ["O", 0.7934, 0.649, 0.8534], ["La", 0.9257, 0.9057, 0.4702], ["Zn", 0.246, 0.9579, 0.2737], ["O", 0.1509, 0.3124, 0.4587], ["O", 0.0485, 0.0644, 0.522], ["O", 0.6425, 0.032, 0.0279], ["O", 0.3091, 0.2064, 0.1142], ["Zn", 0.2963, 0.2599, 0.5088], ["O", 0.1645, 0.5716, 0.4576], ["Zn", 0.2856, 0.6001, 0.5664], ["Zn", 0.0405, 0.6771, 0.6338], ["O", 0.0645, 0.7561, 0.0363], ["Zn", 0.9346, 0.2856, 0.27], ["Zn", 0.1202, 0.7167, 0.3925], ["O", 0.9694, 0.8708, 0.2842], ["Zn", 0.0972, 0.1665, 0.3977], ["O", 0.5624, 0.6095, 0.1942], ["Zn", 0.3541, 0.4869, 0.8771], ["O", 0.3446, 0.7668, 0.745], ["Zn", 0.4346, 0.4075, 0.6617], ["Zn", 0.8845, 0.3045, 0.7906], ["Zn", 0.5448, 0.357, 0.084], ["Zn", 0.0158, 0.3204, 0.0304], ["O", 0.8572, 0.1608, 0.3356], ["O", 0.6124, 0.1151, 0.7434], ["O", 0.5519, 0.4723, 0.4267], ["O", 0.979, 0.0379, 0.787], ["O", 0.1974, 0.9723, 0.7414], ["Zn", 0.3928, 0.4467, 0.3919], ["Zn", 0.3415, 0.9191, 0.7999], ["O", 0.5192, 0.8282, 0.1779], ["O", 0.5386, 0.7053, 0.9373], ["Zn", 0.0605, 0.9039, 0.7762], ["Zn", 0.9975, 0.9744, 0.1676], ["O", 0.4118, 0.9556, 0.6341], ["O", 0.0784, 0.7987, 0.5331], ["O", 0.8431, 0.2103, 0.6368], ["Zn", 0.4388, 0.2523, 0.8608], ["Zn", 0.8903, 0.778, 0.811], ["O", 0.6751, 0.9958, 0.2881], ["Zn", 0.2055, 0.8324, 0.0532], ["Zn", 0.9403, 0.1053, 0.9402], ["Zn", 0.617, 0.4349, 0.8259], ["O", 0.9362, 0.5445, 0.6224], ["O", 0.8718, 0.2994, 0.1156], ["O", 0.7557, 0.7973, 0.4415], ["O", 0.2384, 0.0853, 0.3812], ["Zn", 0.1533, 0.1452, 0.1245], ["O", 0.1768, 0.5838, 0.6908], ["O", 0.8864, 0.5524, 0.0925], ["La", 0.4404, 0.0522, 0.0393], ["Zn", 0.5552, 0.5861, 0.5441], ["O", 0.5406, 0.2305, 0.9876], ["Zn", 0.3123, 0.5663, 0.1033], ["Zn", 0.8121, 0.4181, 0.0208], ["O", 0.941, 0.412, 0.908], ["O", 0.2988, 0.3324, 0.8715], ["Zn", 0.5625, 0.2988, 0.3899], ["Zn", 0.2199, 0.6916, 0.8049], ["O", 0.7017, 0.5889, 0.6012], ["O", 0.7504, 0.3959, 0.7378], ["O", 0.7569, 0.5684, 0.3301], ["O", 0.1424, 0.4283, 0.0841], ["O", 0.5233, 0.8544, 0.4192], ["O", 0.676, 0.2797, 0.4984], ["O", 0.3395, 0.8923, 0.9691], ["O", 0.3945, 0.0288, 0.2308], ["Zn", 0.8133, 0.5452, 0.7318], ["La", 0.6898, 0.7559, 0.263], ["La", 0.3964, 0.717, 0.3098], ["O", 0.6165, 0.3278, 0.2299], ["Zn", 0.6722, 0.2561, 0.6677], ["O", 0.3083, 0.7226, 0.1292], ["Zn", 0.6563, 0.151, 0.908], ["O", 0.8605, 0.8319, 0.6589], ["O", 0.5967, 0.7786, 0.6945], ["O", 0.2483, 0.5906, 0.9335], ["O", 0.1568, 0.9794, 0.1371], ["O", 0.7627, 0.017, 0.5355], ["La", 0.7405, 0.146, 0.1793], ["La", 0.1937, 0.1631, 0.8063], ["O", 0.4794, 0.5253, 0.7753], ["Zn", 0.4729, 0.6845, 0.7761], ["La", 0.0979, 0.427, 0.606], ["Zn", 0.7639, 0.9252, 0.0345], ["Zn", 0.7928, 0.1669, 0.4807], ["Zn", 0.9825, 0.7545, 0.1744], ["Zn", 0.3396, 0.1745, 0.2772], ["Zn", 0.4564, 0.0998, 0.6913], ["Zn", 0.2746, 0.3431, 0.0403], ["O", 0.941, 0.4197, 0.3607]]}, "run_times": ["r²SCAN and HSE06 on the channel in our DFT code, 2 runs (3 to 12 atoms): 10 to 58 s each on 16 vCPUs (AMD EPYC).", "melt, quench and vibrations of the glass with PET-MAD, 6 runs (126 atoms): 1,980 to 3,028 s each on 4 vCPUs (AMD EPYC).", "r²SCAN relaxation of the glass in our DFT code, 6 runs (126 atoms): 146 to 790 s each on 16 vCPUs (AMD EPYC).", "levels of the glass in our DFT code, once with HSE06 and twice with dielectric-dependent PBE0, 6 runs (126 atoms): 514 to 876 s each on 16 vCPUs (AMD EPYC).", "melt and quench of the film with PET-MAD, 16 runs (159 atoms): 1,170 to 3,720 s each on 4 vCPUs (AMD EPYC, Intel Xeon).", "relaxation of the sheet on the film with PET-MAD and D3, 16 runs (195 atoms): 300 to 738 s each on 4 vCPUs (AMD EPYC, Intel Xeon).", "r²SCAN+rVV10 relaxation of the stack in our DFT code, 16 runs (195 atoms): 84 to 333 s each on 16 vCPUs (AMD EPYC, Intel Xeon)."]}